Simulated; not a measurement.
{"formula": "La3NpO7", "space_group": "P-1", "property": "relaxed structure and formation energy", "method": {"name": "r²SCAN+U (U = 1 eV on Np)", "program": "dft", "known_error": "On 18 oxides and halides of Np and Pu in our tests, each left out of the fit of its elements' energies, it missed measured formation enthalpies by 0.04 eV per atom on average, but, partly against estimated enthalpies, it put some halides 0.05 to 0.27 too low."}, "notes": ["A learned potential took the relaxation's first steps, and DFT finished it. No distortion of lower symmetry was looked for, except any that an order of spins or orbitals brings, so the crystal may be unstable against one.", "The values with spin–orbit coupling rest on a further run, with no atom moved and the spins started along c. All the others leave it out.", "The hull is built from a list of measured and predicted phases of these elements, in the same method. Most of those were relaxed by a learned potential and then loosely by DFT, which in a few left the potential's cell as it was.", "The energies of the metals with a U, and of O₂, F₂ and Cl₂, each have a shift that is fitted to measured formation enthalpies.", "A label such as La1 counts that element's sites, in the structure's order.", "The formation energy is relative to double hcp La, Np's fitted energy and O₂'s fitted energy.", "Our list of phases has no other structure of this formula, so none was compared.", "The moments on neptunium are the spins alone, without the orbital moment, which opposes the spin and is usually as large or larger. The real moments on neptunium, and their order, may be quite different, or they may vanish.", "Neptunium has no stable isotope, so this crystal is radioactive.", "The formation energy isn't corrected for spin–orbit coupling.", "In our tests on NpO₂ and PuO₂, the gap in r²SCAN+U was 0.9 to 1.4 eV too narrow (against the measured gaps in McCleskey et al., J. Appl. Phys. 113, 013515, 2013).", "With spin–orbit coupling a gap in r²SCAN+U is usually too narrow, so it needn't be nearer the real one than the gap without.", "r²SCAN+U can choose the wrong magnetic order, or give one to a crystal that really has none."], "caution": "Some of these results are doubtful; see the notes after them.", "structure": {"cell": {"a": 6.822, "b": 6.842, "c": 8.103, "alpha": 89.66, "beta": 73, "gamma": 81.48}, "sites": [["La", "2i", 0.0018, 0.538, 0.2511], ["La", "2i", 0.4668, 0.2691, 0.3776], ["La", "2i", 0.4941, 0.2529, 0.8854], ["Np", "1a", 0, 0, 0], ["Np", "1b", 0, 0, 0.5], ["O", "2i", 0.0629, 0.279, 0.0175], ["O", "2i", 0.0813, 0.2945, 0.4528], ["O", "2i", 0.095, 0.878, 0.2243], ["O", "2i", 0.3087, 0.9293, 0.4688], ["O", "2i", 0.3464, 0.9363, 0.8832], ["O", "2i", 0.3625, 0.448, 0.1511], ["O", "2i", 0.3621, 0.436, 0.6677]], "relaxed_in": "r²SCAN+U (U = 1 eV on Np)", "before_relaxation": {"source": "a guess, made by putting other elements into another crystal's structure, and relaxing or resizing it with learned potentials", "space_group": "P-1", "cell": {"a": 6.82, "b": 6.829, "c": 8.09, "alpha": 89.64, "beta": 73, "gamma": 81.58}, "sites": [["La", "2i", 0.0013, 0.5376, 0.2509], ["La", "2i", 0.4666, 0.2705, 0.3777], ["La", "2i", 0.4887, 0.2551, 0.8879], ["Np", "1a", 0, 0, 0], ["Np", "1b", 0, 0, 0.5], ["O", "2i", 0.0674, 0.2801, 0.0138], ["O", "2i", 0.0825, 0.2951, 0.4547], ["O", "2i", 0.0899, 0.8833, 0.2269], ["O", "2i", 0.3059, 0.9284, 0.4702], ["O", "2i", 0.3453, 0.9324, 0.8866], ["O", "2i", 0.3615, 0.4501, 0.1516], ["O", "2i", 0.3625, 0.4366, 0.6675]]}}, "values": {"formation_energy_eV_per_atom": -3.721, "energy_above_hull_meV_per_atom": 0, "band_gap_eV": 1.78, "gap_is_direct": false, "least_direct_gap_eV": 1.79, "density_g_per_cm3": 7.12, "volume_Å3_per_atom": 16.24, "magnetic_order": "ferromagnetic", "kind_of_order_is_decided_in_this_method": false, "net_moment_μB_per_formula_unit": 2.0, "band_gap_with_spin_orbit_eV": 1.67, "dimensions_of_bonding": 3, "is_polar": false, "nearest_neighbours_Å": {"Np–O": 2.03, "La–O": 2.34}, "neighbours": {"La1": "7 O at 2.34 to 2.62 Å", "La2": "7 O at 2.42 to 2.71 Å", "La3": "8 O at 2.38 to 2.98 Å [distorted LaO₈ cube]", "Np1 and Np2": "6 O at 2.03 to 2.26 Å [NpO₆ octahedron, uneven bonds, angles 79 to 101°]", "O1, O2 and O5": "1 Np at 2.03 to 2.25 Å and 3 La at 2.44 to 2.80 Å", "O3": "2 Np at 2.22 and 2.26 Å (129° apart) and 2 La at 2.49 and 2.69 Å", "O4": "1 Np at 2.03 Å and 3 La (1 at 2.49, 1 at 2.71 and 1 at 2.98 Å)", "O6": "4 La at 2.34 to 2.42 Å", "O7": "4 La at 2.35 to 2.48 Å"}, "shortest_distances_of_other_pairs_Å": {"La–Np": 3.75, "La–La": 3.77}, "lowest_mixture_of_other_formulas": [{"formula": "La6NpO12", "space_group": "R-3", "share_of_atoms": 0.864, "formation_energy_eV_per_atom": -3.723, "structure_is_by_analogy": true}, {"formula": "NpO2", "space_group": "Fm-3m", "share_of_atoms": 0.136, "formation_energy_eV_per_atom": -3.662, "structure_is_from": "the Materials Project"}], "energy_above_that_mixture_meV_per_atom": -7}, "notes_on_the_results": {"notes": ["Another state ties with parallel spins, which are shown by convention.", "Through its 7 O, La1 shares edges with 7 La and 2 Np, and corners with 1 La and 2 Np. Through its 7 O, La2 shares edges with 8 La and 1 Np, and corners with 1 La and 2 Np. Through its 8 O, La3 shares edges with 9 La and 3 Np. Through its 6 O, each Np shares edges with 6 La, and corners with 4 La and 2 Np (Np–O–Np 129°).", "The relaxed crystal is itself among the listed phases, one built by analogy with a form of Gd₃TaO₇.", "The magnetic order is undecided, since the lowest states are too close to rank with confidence.", "The gap depends on the order: in r²SCAN+U and on the same k-points, another state, with opposed spins and no net moment, has a gap that is 0.09 eV wider.", "Occupations of the f shells' natural orbitals, out of 1 for each spin, with U = 1 eV on Np: Np1, majority 1.00, 0.99, 0.39, 0.21, 0.19, 0.10, 0.07 and minority 0.24, 0.16, 0.14, 0.08, 0.07, 0.04, 0.00; Np2, majority 0.99 × 2, 0.39, 0.24, 0.17, 0.10, 0.08 and minority 0.25, 0.17, 0.13, 0.09, 0.08, 0.04, 0.00. These 5f orbitals are found without spin–orbit coupling, which would mix them, so the real states are combinations of them.", "The electrons with a U may settle in several states, and this is the lowest that a search found in this cell.", "The band gap is indirect, from the zone-boundary point k = (0, 0.5, 0) to the zone-boundary point k = (0.5, 0.5, 0). Both edges of the gap belong to the majority spin. The least direct gap within one spin lies at the zone-boundary point k = (0, 0.5, 0). Here k is in the reciprocal axes of the conventional cell."]}, "run_times": {"relaxation_and_ground_state": ["The learned potential PET-OMat, first guess at the structure, which DFT may not use (22 atoms): 11 s on 4 vCPUs (AMD EPYC).", "r²SCAN+U single point, 21 runs (spin-polarised): from 12 s (22 atoms, 24 k-points, light settings) to 4.5 min (44 atoms, 72 k-points) on 16 vCPUs, summing to 20 min.", "r²SCAN+U single point, 5 runs (22 atoms, 18 k-points, light settings): from 11 s to 75 s (spin-polarised) on 4 vCPUs, summing to 3.8 min.", "r²SCAN+U search for the lowest filling of the orbitals, 2 runs (22 atoms, 12 k-points, spin-polarised, light settings): 42 s to 2.2 min each on 4 vCPUs.", "r²SCAN+U relaxation (22 atoms, 36 k-points, spin-polarised, 9 steps): 4.6 min on 16 vCPUs (AMD EPYC).", "r²SCAN+U single point with band energies, 4 runs (22 atoms, spin-polarised): from 19 s (18 k-points, bands at 15 k-points) to 2.7 min (144 k-points, bands at 45 k-points) on 16 vCPUs, summing to 6.0 min.", "r²SCAN+U+SOC single point with band energies, 2 runs (22 atoms, 18 k-points): 2.3 min (bands at 15 k-points) and 17 min (with a search for the band edges over many further k-points) on 16 vCPUs (AMD EPYC).", "Together these used 14 vCPU-hours."]}}